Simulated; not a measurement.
{"formula": "AuBi2", "space_group": "Pa-3", "property": "relaxed structure and formation energy", "method": {"name": "r²SCAN+rVV10", "program": "dft"}, "notes": ["A learned potential took the relaxation's first steps, and DFT finished it. No distortion of lower symmetry was looked for, except any that an order of spins or orbitals brings, so the crystal may be unstable against one.", "The hull is built from a list of measured and predicted phases of these elements, in the same method. Most of those were relaxed by a learned potential and then loosely by DFT, which in a few left the potential's cell as it was.", "In our tests the cohesive energies of 22 transition metals missed by 0.4 eV per atom on average, and a compound carries its elements' errors in proportion.", "Without spin–orbit coupling, which lowers free atoms of Tl, Pb, Bi and Po, the cohesive energy is too high.", "The states at the Fermi level are averaged over about 0.1 eV.", "The formation energy is relative to fcc Au and rhombohedral Bi.", "Our list of phases has no other structure of this formula, so none was compared."], "structure": {"cell": {"a": 6.933}, "sites": [["Au", "4a", 0, 0, 0], ["Bi", "8c", 0.3723, 0.3723, 0.3723]], "relaxed_in": "r²SCAN+rVV10", "before_relaxation": {"source": "a calculated one, made by putting other elements into a structure from the Materials Project or the Crystallography Open Database and relaxing it with the learned potential PET-OMat", "space_group": "Pa-3", "cell": {"a": 7.03}, "sites": [["Au", "4a", 0, 0, 0], ["Bi", "8c", 0.3725, 0.3725, 0.3725]]}}, "values": {"formation_energy_eV_per_atom": -0.003, "energy_above_hull_meV_per_atom": 0, "cohesive_energy_eV_per_atom": 2.97, "band_gap_eV": 0.0, "states_at_fermi_level_per_eV_per_atom": 0.47, "unenhanced_sommerfeld_coefficient_mJ_per_K2_per_mol_of_atoms": 1.1, "density_g_per_cm3": 12.25, "volume_Å3_per_atom": 27.77, "magnetic_order": "none", "formation_energy_with_spin_orbit_eV_per_atom": 0.026, "band_gap_with_spin_orbit_eV": 0.0, "states_at_fermi_level_with_spin_orbit_per_eV_per_atom": 0.6, "dimensions_of_bonding": 3, "is_polar": false, "nearest_neighbours_Å": {"Au–Bi": 2.87}, "neighbours": {"Au": "6 Bi at 2.87 Å [octahedron, angles 85 to 95°]", "Bi": "3 Au at 2.87 Å and 1 Bi at 3.07 Å"}, "lowest_mixture_of_other_formulas": [{"formula": "AuBi", "space_group": "P6_3/mmc", "share_of_atoms": 0.667, "formation_energy_eV_per_atom": -0.004, "structure_is_from": "Alexandria"}, {"formula": "Bi", "share_of_atoms": 0.333}], "energy_above_that_mixture_meV_per_atom": -1}, "notes_on_the_results": {"notes": ["The values with spin–orbit coupling rest on a further run, with no atom moved. All the others leave it out. In our tests on four compounds of Pb, formation energies lay 0.12 eV per atom below measured enthalpies on average without the coupling, and 0.03 below with it. The coupling's change in the states at the Fermi level is only rough, above all near a band's edge, since its tetrahedra aren't corrected for the bands' curvature.", "Spin–orbit coupling's change in the crystal's energy is from a second pair of runs, with it and without it, on a k-mesh about twice as fine as usual for those. On the usual one, the run without it missed the ground state's energy by 16 meV per atom, and on the finer one by 3. The coupling's change in the formation energy differs by 6 meV per atom between the two meshes, and no finer one was tried. Its other changes are from the first pair.", "The relaxed crystal is itself among the listed phases, one built by analogy with a form of AuSb₂.", "No lower state came from starting with parallel spins."], "on_the_method": {"known_error": "On compounds with a large volume per atom in our tests, it missed measured formation enthalpies by 0.06 eV per atom and volumes by 1.7% on average. Its competing phases and elements may have used any of our builds. Put on one zero, their energies agreed within 0.13 meV per atom in nine of ten, but about one magnetic run in fifty ended in another state."}}, "run_times": {"relaxation_and_ground_state": ["The learned potential PET-MAD, first guess at the structure, which DFT may not use (12 atoms): 14 s on 4 vCPUs (Intel Xeon).", "r²SCAN+rVV10 single point, 5 runs (12 atoms): from 5 s (5×5×5 k-mesh, light settings) to 17 s (250 k-points) on 4 vCPUs, summing to 49 s.", "r²SCAN+rVV10 relaxation (12 atoms, 108 k-points, 5 steps): 13 s on 4 vCPUs (AMD EPYC 9R45).", "r²SCAN+rVV10 single point with band energies (12 atoms, 128 k-points, bands at 58 k-points): 48 s on 4 vCPUs (Intel Xeon Platinum 8259CL).", "r²SCAN+rVV10 single point with density of states (12 atoms, 54 k-points, 432-point k-mesh for the density of states): 12 s on 4 vCPUs (AMD EPYC 9R45).", "r²SCAN+rVV10+SOC single point with density of states (12 atoms, 54 k-points, 432-point k-mesh for the density of states): 36 s on 4 vCPUs (AMD EPYC 9R45).", "r²SCAN+rVV10 single point with density of states (12 atoms, 432 k-points): 56 s on 4 vCPUs (Intel Xeon).", "r²SCAN+rVV10+SOC single point with density of states (12 atoms, 432 k-points): 2.6 min on 16 vCPUs (Intel Xeon).", "Together these used 58 vCPU-minutes."]}}